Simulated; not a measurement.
{"formula": "Bi2MgO5", "space_group": "Pbca", "property": "spin–orbit splittings at the band edges", "method": {"name": "r²SCAN with spin–orbit coupling", "program": "dft", "known_error": "In our tests on 11 semiconductors with no atom heavier than tellurium, r²SCAN's split-off energies were typically 5% under the measured ones (in Carrier and Wei, arXiv:cond-mat/0403409), while its gaps are usually too narrow, and its spin splittings have had only one test against measurement (Sakano et al., arXiv:1205.3005)."}, "notes": ["The bands, and so the gap, were made self-consistent with spin–orbit coupling, with no atom moved.", "The crystal has an inversion, which with time reversal keeps every level twofold, so no band's spins are split.", "Coordinates of k are in the reciprocal axes of the conventional cell."], "caution": "The crystal's structure or ground state is in some doubt; see the notes after the results.", "structure": {"cell": {"a": 5.506, "b": 16.031, "c": 10.122}, "sites": [["Bi", "8c", 0.1134, 0.2478, 0.137], ["Bi", "8c", 0.1042, 0.0648, 0.8834], ["Mg", "8c", -0.053, 0.5987, 0.1438], ["O", "8c", 0.0262, 0.6797, 0.6889], ["O", "8c", 0.1049, 0.5119, 0.7694], ["O", "8c", 0.1806, 0.6353, 0.0058], ["O", "8c", 0.1871, 0.5512, 0.4811], ["O", "8c", 0.3197, 0.1699, 0.2714]], "relaxed_in": "r²SCAN", "starting_structure": "a calculated one from the Materials Project"}, "values": {"r²SCAN_gap_without_the_coupling_eV": 0.97, "r²SCAN_gap_with_the_coupling_eV": 0.98, "valence_top_at": "near k = (0.21, 0, 0)", "conduction_bottom_at": "Γ", "valence_spin_splitting_meV": 0, "valence_spin_splitting_coefficient_α_eV_Å": 0, "conduction_spin_splitting_meV": 0, "conduction_spin_splitting_coefficient_α_eV_Å": 0}, "ground_state": {"method": "r²SCAN", "program": "dft", "energy_above_hull_meV_per_atom": 34, "magnetic_order": "none"}, "notes_on_the_results": {"notes": ["Without the coupling, neither edge is a threefold level that lies clear of the other bands, so no split-off energy is given.", "The remaining notes are on the crystal's structure and ground state.", "The crystal's relaxation moved far from the starting structure.", "At its size, the gap in r²SCAN is typically 20 to 40% too narrow, by our tests, and can be under half the real one."]}, "run_times": {"this_property": ["r²SCAN+SOC single point with band energies (64 atoms, 24 k-points, with a search for the band edges over many further k-points): 92 s on 16 vCPUs (AMD EPYC)."]}}